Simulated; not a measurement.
{"formula": "CsRbMgSn", "space_group": "Amm2", "property": "relaxed structure and formation energy", "method": {"name": "r²SCAN", "program": "dft", "known_error": "On alloys and other crystals with few anions or none in our tests, it missed measured formation enthalpies by 0.05 eV per atom and volumes by 1.5% on average. Its competing phases and elements may have used any of our builds. Put on one zero, their energies agreed within 0.13 meV per atom in nine of ten, but about one magnetic run in fifty ended in another state."}, "notes": ["A learned potential took the relaxation's first steps, and DFT finished it. No distortion of lower symmetry was looked for, except any that an order of spins or orbitals brings, so the crystal may be unstable against one.", "The values with spin–orbit coupling rest on a further run, with no atom moved. All the others leave it out.", "The hull is built from a list of measured and predicted phases of these elements, in the same method. Most of those were relaxed by a learned potential and then loosely by DFT, which in a few left the potential's cell as it was.", "A label such as Sn1 counts that element's sites, in the structure's order.", "The formation energy is relative to bcc Cs, bcc Rb, hcp Mg and grey Sn.", "Our list of phases has no other structure of this formula, so none was compared."], "caution": "Some of these results are doubtful; see the notes after them.", "structure": {"cell": {"a": 6.806, "b": 11.872, "c": 9.083}, "sites": [["Cs", "4d", 0, 0.168, 0], ["Rb", "4e", 0.5, 0.1688, 0.2728], ["Mg", "4c", 0.2495, 0, 0.631], ["Sn", "2a", 0, 0, 0.3883], ["Sn", "2b", 0.5, 0, 0.8739]], "relaxed_in": "r²SCAN", "before_relaxation": {"source": "a calculated one from the Open Quantum Materials Database", "space_group": "Amm2", "cell": {"a": 6.859, "b": 11.842, "c": 9.028}, "sites": [["Cs", "4d", 0, 0.1698, 0], ["Rb", "4e", 0.5, 0.17, 0.2815], ["Mg", "4c", 0.2504, 0, 0.6359], ["Sn", "2a", 0, 0, 0.3898], ["Sn", "2b", 0.5, 0, 0.8825]]}}, "values": {"formation_energy_eV_per_atom": -0.236, "energy_above_hull_meV_per_atom": 6, "cohesive_energy_eV_per_atom": 1.84, "band_gap_eV": 0.41, "gap_is_direct": false, "least_direct_gap_eV": 0.49, "density_g_per_cm3": 3.27, "volume_Å3_per_atom": 45.87, "magnetic_order": "none", "formation_energy_with_spin_orbit_eV_per_atom": -0.238, "band_gap_with_spin_orbit_eV": 0.42, "least_direct_gap_with_spin_orbit_eV": 0.5, "dimensions_of_bonding": 3, "is_polar": true, "nearest_neighbours_Å": {"Mg–Sn": 2.78, "Cs–Cs": 3.99, "Rb–Rb": 4.01}, "neighbours": {"Cs": "3 Cs (1 at 3.99 and 2 at 4.94 Å), 4 Sn (1 at 4.05, 1 at 4.07 and 2 at 4.11 Å), 4 Rb (2 at 4.21 and 2 at 4.43 Å) and 4 Mg (2 at 4.25 and 2 at 4.45 Å)", "Rb": "3 Rb (1 at 4.01 and 2 at 4.93 Å), 4 Sn (1 at 4.04, 2 at 4.09 and 1 at 4.14 Å), 4 Mg (2 at 4.18 and 2 at 4.48 Å) and 4 Cs (2 at 4.21 and 2 at 4.43 Å)", "Mg": "2 Sn at 2.78 and 2.79 Å (180° apart), 2 Mg at 3.40 and 3.41 Å, 4 Rb (2 at 4.18 and 2 at 4.48 Å) and 4 Cs (2 at 4.25 and 2 at 4.45 Å)", "Sn1": "2 Mg at 2.78 Å (75° apart), 4 Cs (2 at 4.05 and 2 at 4.07 Å) and 4 Rb at 4.09 Å", "Sn2": "2 Mg at 2.79 Å (75° apart), 4 Rb (2 at 4.04 and 2 at 4.14 Å) and 4 Cs at 4.11 Å"}, "lowest_mixture_of_other_formulas": [{"formula": "Cs2MgSn", "space_group": "Cmcm", "share_of_atoms": 0.5, "formation_energy_eV_per_atom": -0.251, "structure_is_from": "Alexandria"}, {"formula": "Rb2MgSn", "space_group": "Cmcm", "share_of_atoms": 0.5, "formation_energy_eV_per_atom": -0.233, "structure_is_from": "OQMD"}], "energy_above_that_mixture_meV_per_atom": 6}, "notes_on_the_results": {"notes": ["With a gap as narrow as this crystal's, r²SCAN can put the wrong valley lowest, as it does in Ge.", "No moments survive from a start with parallel spins.", "The band gap is indirect, from the zone-boundary point k = (0, 1, 0) to Γ. The least direct gap lies at Γ. Here k is in the reciprocal axes of the conventional cell.", "In r²SCAN, a gap as narrow as this crystal's is often half the real one, or less."]}, "run_times": {"relaxation_and_ground_state": ["The learned potential PET-MAD, first guess at the structure, which DFT may not use (8 atoms): 11 s on 4 vCPUs (Intel Xeon).", "r²SCAN single point, 2 runs (8 atoms): 16 s (36 k-points) and 23 s (24 k-points, spin-polarised) on 4 vCPUs (Intel Xeon).", "r²SCAN relaxation (8 atoms, 75 k-points, 6 steps): 47 s on 4 vCPUs (Intel Xeon).", "r²SCAN relaxation (8 atoms, 96 k-points, 2 steps): 10 s on 16 vCPUs (Intel Xeon).", "r²SCAN single point with band energies, 2 runs (8 atoms, 72 k-points): 27 s (bands at 8 k-points) and 42 s (bands at 63 k-points) on 4 vCPUs (Intel Xeon).", "r²SCAN+SOC single point with band energies (8 atoms, 36 k-points, bands at 10 k-points): 17 s on 16 vCPUs (Intel Xeon).", "Together these used 18 vCPU-minutes."]}}